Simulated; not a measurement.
{"formula": "Rb2Cd2TeSe2", "space_group": "C2/m", "property": "Bader charges", "method": {"name": "r²SCAN+rVV10, with Bader's analysis of the density", "program": "our DFT code", "known_error": "In our tests on over 100 crystals, our DFT code's and VASP's mean charges of an element differed by 0.01 e in the median, and by about 0.3 e at most, in perchlorates, where our DFT code's match a calculation with all the electrons."}, "notes": ["A Bader charge is not an oxidation state: in a salt it's usually smaller, and in an alloy it also counts how the atoms share the space.", "Our own script averages the atoms' charges, and gives any maximum of the density on a bond between two like atoms of a non-metal or metalloid to those atoms.", "The values leave out spin–orbit coupling.", "The remaining notes are on the crystal's structure and ground state.", "Without spin–orbit coupling, a narrow gap in r²SCAN+rVV10 of a compound of Sb, Te, Hg or Tl can be too wide as well as too narrow."], "structure": {"cell": {"a": 14.69, "b": 4.372, "c": 9.199, "beta": 124.72}, "sites": [["Rb", "4i", 0.4475, 0, 0.2498], ["Cd", "4i", 0.2021, 0, 0.3245], ["Te", "2a", 0, 0, 0], ["Se", "4i", 0.1697, 0, 0.592]], "relaxed_in": "r²SCAN+rVV10", "starting_structure": "a calculated one from the Alexandria database"}, "values": {"mean_charges_e": {"Rb": 0.8, "Cd": 0.72, "Te": -1.02, "Se": -1.01}, "mean_basin_volumes_Å3": {"Rb": 29.5, "Cd": 22.5, "Te": 50.9, "Se": 38.9}}, "ground_state": {"method": "r²SCAN+rVV10", "program": "our DFT code", "energy_above_hull_meV_per_atom": 74, "magnetic_order": "none"}, "notes_on_the_results": {"notes": ["The basins leave out 4% of the cell, where the density is under 0.001 electrons per bohr³."]}, "run_times": {"this_property": ["Our DFT code, r²SCAN+rVV10 single point with Bader charges (7 atoms, 160 k-points): 43 s on 4 vCPUs (Intel Xeon)."]}}